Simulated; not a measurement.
{"material": "amorphous Hf₂Sc₂O₇ on GaN", "family": "amorphous insulators on GaN and silicon carbide", "design": {"channel": "GaN", "host": "Hf", "guest": "Sc", "share": 0.5, "nitrogen": 0}, "what": "one periodic stack of amorphous Hf₂Sc₂O₇ and GaN(0001), with two interfaces", "formula": "Ga120Hf20Sc20H18N120O79", "method": "Quenched from the melt with the learned potential PET-MAD, and partly relaxed in r²SCAN with the channel's inner planes held. The barriers use this stack's line-up, HSE06 edges for the channel, and dielectric-dependent PBE0 edges for the vibrating glass. The channel is two mirrored halves, whose backs are capped with hydrogen and face each other across a gap.", "check_against_measurements": {"summary": "Barriers for holes were compared with 18 photoemission values from three groups, mostly of simple oxides on GaN. A change of insulator within one group's values was 0.63 eV off, against 1.03 eV for predicting no change, but among the metal oxides alone it was hardly better than predicting no change. Barriers for electrons failed the same check (1.6 eV off, no better than no change), and oxynitrides, the interface's own dipole and the other properties are unchecked.", "properties": {"barrier for holes": {"bar": "missed, with an error in a change of 0.63 eV, where 0.5 was allowed and predicting no change gives 1.03", "least_change_taken_as_resolved": "0.65 eV"}}, "failed": {"barrier for electrons": "an error in a change of 1.63 eV, against a bar of 0.50 and 1.60 for predicting no change"}}, "known_limit": "Against 12 measured cases on GaN and SiC, ten of this method's conduction edges were within about 0.8 eV, as often high as low. MgO's was about 3 eV too low, and that of an oxide of Al and Ti 1.5 eV too high. So a change in the barrier for electrons between insulators was no better than predicting none.", "caveats": ["By our own rule, a cell is partly crystallised if its cations' strongest Bragg peak is over half a perfect crystal's. Glassy ones have 0.15 to 0.4 of it, and some lie between.", "The hybrid's gaps of these glasses can miss those of real films by about 2 eV either way. Silica's is 9.9 eV against a measured 8.9 (Afanas'ev and Stesmans, 2000), and MgO's barriers on GaN are 2.3 eV for holes and 0.1 for electrons, against a measured 1.2 and 2.8 (Supardan and colleagues, 2019)."], "against_photoemission": "This very pair wasn't compared. In the check's HfO₂ on GaN, the barrier for holes is 0.31 eV above the median of 2 series of measurements (whose values span 1.3 eV). This design may miss by another amount.", "quench_ps": 13.8, "partly_crystallised": false, "strongest_bragg_peak_of_the_cations": 0.42, "barriers_ev": {"electrons": 1.785, "holes": 1.137}, "r2scan_gap_at_one_k_point_ev": 2.38, "largest_force_left_ev_angstrom": 0.044, "structure_from_learned_potential": {"lattice_angstrom": [[9.567, 5.524, 0.0], [-9.567, 5.524, 0.0], [0.0, 0.0, 44.4]], "sites_fractional": [["Ga", 0.0051, 0.4985, 0.6332], ["Ga", 0.1674, 0.8303, 0.6339], ["Ga", 0.9967, 0.9946, 0.6339], ["Ga", 0.1656, 0.3316, 0.6312], ["Ga", 0.3378, 0.6656, 0.6307], ["Ga", 0.3327, 0.1612, 0.6318], ["Ga", 0.4977, 0.4947, 0.6314], ["Ga", 0.6669, 0.8304, 0.632], ["Ga", 0.498, 0.9984, 0.6314], ["Ga", 0.6695, 0.3348, 0.6304], ["Ga", 0.8373, 0.6646, 0.6314], ["Ga", 0.837, 0.1655, 0.6287], ["N", 0.1695, 0.6668, 0.6181], ["N", 0.3303, 0.9953, 0.6174], ["N", 0.1644, 0.162, 0.6185], ["N", 0.3331, 0.4969, 0.6168], ["N", 0.5027, 0.8344, 0.6172], ["N", 0.499, 0.3292, 0.6174], ["N", 0.6669, 0.6619, 0.6181], ["N", 0.8333, 0.9955, 0.6172], ["N", 0.6672, 0.1653, 0.6172], ["N", 0.8391, 0.4989, 0.6172], ["N", 0.0035, 0.833, 0.618], ["N", 0.0025, 0.3336, 0.6164], ["Ga", 0.1667, 0.667, 0.5739], ["Ga", 0.3323, 0.9989, 0.5735], ["Ga", 0.1658, 0.1655, 0.574], ["Ga", 0.3332, 0.4995, 0.5731], ["Ga", 0.5007, 0.8338, 0.5734], ["Ga", 0.4996, 0.3327, 0.5734], ["Ga", 0.6669, 0.666, 0.5737], ["Ga", 0.8337, 0.9988, 0.5733], ["Ga", 0.6664, 0.1664, 0.5732], ["Ga", 0.8348, 0.5001, 0.5734], ["Ga", 0.0012, 0.8339, 0.574], ["Ga", 0.0008, 0.3344, 0.5729], ["N", 0.0, 0.5, 0.559], ["N", 0.1667, 0.8333, 0.559], ["N", 0.0, 0.0, 0.559], ["N", 0.1667, 0.3333, 0.559], ["N", 0.3333, 0.6667, 0.559], ["N", 0.3333, 0.1667, 0.559], ["N", 0.5, 0.5, 0.559], ["N", 0.6667, 0.8333, 0.559], ["N", 0.5, 0.0, 0.559], ["N", 0.6667, 0.3333, 0.559], ["N", 0.8333, 0.6667, 0.559], ["N", 0.8333, 0.1667, 0.559], ["Ga", 0.0, 0.5, 0.5149], ["Ga", 0.1667, 0.8333, 0.5149], ["Ga", 0.0, 0.0, 0.5149], ["Ga", 0.1667, 0.3333, 0.5149], ["Ga", 0.3333, 0.6667, 0.5149], ["Ga", 0.3333, 0.1667, 0.5149], ["Ga", 0.5, 0.5, 0.5149], ["Ga", 0.6667, 0.8333, 0.5149], ["Ga", 0.5, 0.0, 0.5149], ["Ga", 0.6667, 0.3333, 0.5149], ["Ga", 0.8333, 0.6667, 0.5149], ["Ga", 0.8333, 0.1667, 0.5149], ["N", 0.1667, 0.6667, 0.5005], ["N", 0.3333, 1.0, 0.5005], ["N", 0.1667, 0.1667, 0.5005], ["N", 0.3333, 0.5, 0.5005], ["N", 0.5, 0.8333, 0.5005], ["N", 0.5, 0.3333, 0.5005], ["N", 0.6667, 0.6667, 0.5005], ["N", 0.8333, 1.0, 0.5005], ["N", 0.6667, 0.1667, 0.5005], ["N", 0.8333, 0.5, 0.5005], ["N", 0.0, 0.8333, 0.5005], ["N", 1.0, 0.3333, 0.5005], ["Ga", 0.1667, 0.6667, 0.4564], ["Ga", 0.3333, 1.0, 0.4564], ["Ga", 0.1667, 0.1667, 0.4564], ["Ga", 0.3333, 0.5, 0.4564], ["Ga", 0.5, 0.8333, 0.4564], ["Ga", 0.5, 0.3333, 0.4564], ["Ga", 0.6667, 0.6667, 0.4564], ["Ga", 0.8333, 1.0, 0.4564], ["Ga", 0.6667, 0.1667, 0.4564], ["Ga", 0.8333, 0.5, 0.4564], ["Ga", 0.0, 0.8333, 0.4564], ["Ga", 1.0, 0.3333, 0.4564], ["N", 0.0, 0.5, 0.442], ["N", 0.1667, 0.8333, 0.442], ["N", 0.0, 0.0, 0.442], ["N", 0.1667, 0.3333, 0.442], ["N", 0.3333, 0.6667, 0.442], ["N", 0.3333, 0.1667, 0.442], ["N", 0.5, 0.5, 0.442], ["N", 0.6667, 0.8333, 0.442], ["N", 0.5, 0.0, 0.442], ["N", 0.6667, 0.3333, 0.442], ["N", 0.8333, 0.6667, 0.442], ["N", 0.8333, 0.1667, 0.442], ["Ga", 0.0, 0.5, 0.3979], ["Ga", 0.1667, 0.8333, 0.3979], ["Ga", 0.0, 0.0, 0.3979], ["Ga", 0.1667, 0.3333, 0.3979], ["Ga", 0.3333, 0.6667, 0.3979], ["Ga", 0.3333, 0.1667, 0.3979], ["Ga", 0.5, 0.5, 0.3979], ["Ga", 0.6667, 0.8333, 0.3979], ["Ga", 0.5, 0.0, 0.3979], ["Ga", 0.6667, 0.3333, 0.3979], ["Ga", 0.8333, 0.6667, 0.3979], ["Ga", 0.8333, 0.1667, 0.3979], ["N", 0.1667, 0.6667, 0.3835], ["N", 0.3333, 1.0, 0.3835], ["N", 0.1667, 0.1667, 0.3835], ["N", 0.3333, 0.5, 0.3835], ["N", 0.5, 0.8333, 0.3835], ["N", 0.5, 0.3333, 0.3835], ["N", 0.6667, 0.6667, 0.3835], ["N", 0.8333, 1.0, 0.3835], ["N", 0.6667, 0.1667, 0.3835], ["N", 0.8333, 0.5, 0.3835], ["N", 0.0, 0.8333, 0.3835], ["N", 1.0, 0.3333, 0.3835], ["H", 0.3333, 1.0, 0.3606], ["H", 0.1667, 0.1667, 0.3606], ["H", 0.3333, 0.5, 0.3606], ["H", 0.5, 0.8333, 0.3606], ["H", 0.6667, 0.6667, 0.3606], ["H", 0.6667, 0.1667, 0.3606], ["H", 0.8333, 0.5, 0.3606], ["H", 0.0, 0.8333, 0.3606], ["H", 1.0, 0.3333, 0.3606], ["Ga", 0.0053, 0.5034, 0.001], ["Ga", 0.1705, 0.8362, 0.0021], ["Ga", 0.0077, 0.007, 0.9985], ["Ga", 0.174, 0.3365, 0.0001], ["Ga", 0.3394, 0.6706, 0.0014], ["Ga", 0.3385, 0.168, 0.0002], ["Ga", 0.505, 0.5026, 0.9986], ["Ga", 0.672, 0.8371, 0.001], ["Ga", 0.5058, 0.0043, 0.0001], ["Ga", 0.6733, 0.3358, 0.999], ["Ga", 0.8364, 0.6703, 0.0004], ["Ga", 0.84, 0.1713, 0.999], ["N", 0.171, 0.669, 0.015], ["N", 0.3373, 0.0024, 0.0153], ["N", 0.1722, 0.17, 0.0142], ["N", 0.3396, 0.5022, 0.0146], ["N", 0.5054, 0.8378, 0.0147], ["N", 0.5057, 0.3357, 0.0132], ["N", 0.6699, 0.6683, 0.0148], ["N", 0.8398, 0.005, 0.0138], ["N", 0.6728, 0.1707, 0.0142], ["N", 0.8385, 0.504, 0.0143], ["N", 0.0028, 0.8379, 0.0142], ["N", 0.0075, 0.3378, 0.0144], ["Ga", 0.1672, 0.6667, 0.0589], ["Ga", 0.3342, 0.0007, 0.0588], ["Ga", 0.1672, 0.1668, 0.0583], ["Ga", 0.3344, 0.4999, 0.0584], ["Ga", 0.5009, 0.8343, 0.0586], ["Ga", 0.501, 0.3339, 0.0578], ["Ga", 0.6667, 0.6664, 0.0585], ["Ga", 0.8346, 0.0011, 0.058], ["Ga", 0.6676, 0.1674, 0.0581], ["Ga", 0.8337, 0.5004, 0.0584], ["Ga", 0.0, 0.8342, 0.0584], ["Ga", 0.001, 0.3336, 0.0583], ["N", 0.0, 0.5, 0.0729], ["N", 0.1667, 0.8333, 0.0729], ["N", 0.0, 0.0, 0.0729], ["N", 0.1667, 0.3333, 0.0729], ["N", 0.3333, 0.6667, 0.0729], ["N", 0.3333, 0.1667, 0.0729], ["N", 0.5, 0.5, 0.0729], ["N", 0.6667, 0.8333, 0.0729], ["N", 0.5, 0.0, 0.0729], ["N", 0.6667, 0.3333, 0.0729], ["N", 0.8333, 0.6667, 0.0729], ["N", 0.8333, 0.1667, 0.0729], ["Ga", 0.0, 0.5, 0.117], ["Ga", 0.1667, 0.8333, 0.117], ["Ga", 0.0, 0.0, 0.117], ["Ga", 0.1667, 0.3333, 0.117], ["Ga", 0.3333, 0.6667, 0.117], ["Ga", 0.3333, 0.1667, 0.117], ["Ga", 0.5, 0.5, 0.117], ["Ga", 0.6667, 0.8333, 0.117], ["Ga", 0.5, 0.0, 0.117], ["Ga", 0.6667, 0.3333, 0.117], ["Ga", 0.8333, 0.6667, 0.117], ["Ga", 0.8333, 0.1667, 0.117], ["N", 0.1667, 0.6667, 0.1314], ["N", 0.3333, 1.0, 0.1314], ["N", 0.1667, 0.1667, 0.1314], ["N", 0.3333, 0.5, 0.1314], ["N", 0.5, 0.8333, 0.1314], ["N", 0.5, 0.3333, 0.1314], ["N", 0.6667, 0.6667, 0.1314], ["N", 0.8333, 1.0, 0.1314], ["N", 0.6667, 0.1667, 0.1314], ["N", 0.8333, 0.5, 0.1314], ["N", 0.0, 0.8333, 0.1314], ["N", 1.0, 0.3333, 0.1314], ["Ga", 0.1667, 0.6667, 0.1755], ["Ga", 0.3333, 1.0, 0.1755], ["Ga", 0.1667, 0.1667, 0.1755], ["Ga", 0.3333, 0.5, 0.1755], ["Ga", 0.5, 0.8333, 0.1755], ["Ga", 0.5, 0.3333, 0.1755], ["Ga", 0.6667, 0.6667, 0.1755], ["Ga", 0.8333, 1.0, 0.1755], ["Ga", 0.6667, 0.1667, 0.1755], ["Ga", 0.8333, 0.5, 0.1755], ["Ga", 0.0, 0.8333, 0.1755], ["Ga", 1.0, 0.3333, 0.1755], ["N", 0.0, 0.5, 0.1899], ["N", 0.1667, 0.8333, 0.1899], ["N", 0.0, 0.0, 0.1899], ["N", 0.1667, 0.3333, 0.1899], ["N", 0.3333, 0.6667, 0.1899], ["N", 0.3333, 0.1667, 0.1899], ["N", 0.5, 0.5, 0.1899], ["N", 0.6667, 0.8333, 0.1899], ["N", 0.5, 0.0, 0.1899], ["N", 0.6667, 0.3333, 0.1899], ["N", 0.8333, 0.6667, 0.1899], ["N", 0.8333, 0.1667, 0.1899], ["Ga", 0.0, 0.5, 0.234], ["Ga", 0.1667, 0.8333, 0.234], ["Ga", 0.0, 0.0, 0.234], ["Ga", 0.1667, 0.3333, 0.234], ["Ga", 0.3333, 0.6667, 0.234], ["Ga", 0.3333, 0.1667, 0.234], ["Ga", 0.5, 0.5, 0.234], ["Ga", 0.6667, 0.8333, 0.234], ["Ga", 0.5, 0.0, 0.234], ["Ga", 0.6667, 0.3333, 0.234], ["Ga", 0.8333, 0.6667, 0.234], ["Ga", 0.8333, 0.1667, 0.234], ["N", 0.1667, 0.6667, 0.2484], ["N", 0.3333, 1.0, 0.2484], ["N", 0.1667, 0.1667, 0.2484], ["N", 0.3333, 0.5, 0.2484], ["N", 0.5, 0.8333, 0.2484], ["N", 0.5, 0.3333, 0.2484], ["N", 0.6667, 0.6667, 0.2484], ["N", 0.8333, 1.0, 0.2484], ["N", 0.6667, 0.1667, 0.2484], ["N", 0.8333, 0.5, 0.2484], ["N", 0.0, 0.8333, 0.2484], ["N", 1.0, 0.3333, 0.2484], ["H", 0.3333, 1.0, 0.2714], ["H", 0.1667, 0.1667, 0.2714], ["H", 0.3333, 0.5, 0.2714], ["H", 0.5, 0.8333, 0.2714], ["H", 0.6667, 0.6667, 0.2714], ["H", 0.6667, 0.1667, 0.2714], ["H", 0.8333, 0.5, 0.2714], ["H", 0.0, 0.8333, 0.2714], ["H", 1.0, 0.3333, 0.2714], ["O", 0.6465, 0.3688, 0.8525], ["Hf", 0.9869, 0.8229, 0.7035], ["O", 0.5473, 0.1048, 0.727], ["Hf", 0.5696, 0.1789, 0.8804], ["O", 0.8884, 0.341, 0.8402], ["O", 0.7471, 0.1489, 0.7915], ["O", 0.6219, 0.8102, 0.7904], ["O", 0.7705, 0.0013, 0.846], ["O", 0.5344, 0.2299, 0.7871], ["O", 0.3308, 0.3556, 0.8973], ["O", 0.3575, 0.6683, 0.6721], ["O", 0.3319, 0.416, 0.8382], ["O", 0.8832, 0.7693, 0.7878], ["O", 0.972, 0.8135, 0.9074], ["Sc", 0.4945, 0.6176, 0.8142], ["O", 0.858, 0.207, 0.9588], ["O", 0.6285, 0.3791, 0.7346], ["Sc", 0.804, 0.9671, 0.7045], ["O", 0.4145, 0.452, 0.7296], ["Hf", 0.0436, 0.8212, 0.8112], ["O", 0.6796, 0.8291, 0.9594], ["O", 0.0537, 0.2375, 0.8445], ["O", 0.674, 0.6769, 0.9105], ["O", 0.0256, 0.4076, 0.9008], ["O", 0.7478, 0.1985, 0.8967], ["Sc", 0.7324, 0.7503, 0.762], ["Hf", 0.9487, 0.2395, 0.8058], ["O", 0.0192, 0.1161, 0.7897], ["O", 0.067, 0.4032, 0.7818], ["Sc", 0.9966, 0.5376, 0.7623], ["O", 0.6279, 0.8306, 0.731], ["O", 0.3432, 0.6245, 0.7859], ["Hf", 0.1323, 0.0927, 0.755], ["O", 0.5225, 0.515, 0.957], ["O", 0.5362, 0.8162, 0.9003], ["O", 0.8177, 0.4182, 0.7812], ["Sc", 0.709, 0.3075, 0.8178], ["O", 0.3144, 0.5842, 0.9029], ["O", 0.3657, 0.6405, 0.7271], ["Hf", 0.3304, 0.9859, 0.9372], ["O", 0.0638, 0.1958, 0.9007], ["O", 0.1307, 0.2513, 0.7272], ["O", 0.3225, 0.8398, 0.7262], ["O", 0.1794, 0.7556, 0.903], ["O", 0.3266, 0.1554, 0.674], ["O", 0.4943, 0.0263, 0.6723], ["Sc", 0.1933, 0.1828, 0.8232], ["Hf", 0.354, 0.7683, 0.8809], ["Hf", 0.125, 0.8875, 0.8764], ["O", 0.4915, 0.0128, 0.9595], ["O", 0.8637, 0.659, 0.672], ["Hf", 0.2158, 0.6654, 0.7], ["O", 0.7064, 0.6478, 0.7185], ["O", 0.991, 0.6997, 0.8497], ["O", 0.1121, 0.4943, 0.7288], ["O", 0.3421, 0.6581, 0.96], ["O", 0.86, 0.5162, 0.9082], ["O", 0.1876, 0.59, 0.8533], ["Hf", 0.7732, 0.5018, 0.7048], ["O", 0.1568, 0.9531, 0.7264], ["Sc", 0.701, 0.2434, 0.7542], ["O", 0.0426, 0.4963, 0.674], ["Sc", 0.0083, 0.6836, 0.9336], ["Sc", 0.5113, 0.681, 0.935], ["O", 0.1904, 0.342, 0.9577], ["Sc", 0.4588, 0.8072, 0.7558], ["O", 0.1577, 0.3196, 0.6732], ["O", 0.4691, 0.7759, 0.8421], ["O", 0.7058, 0.3643, 0.9574], ["O", 0.471, 0.4774, 0.6733], ["O", 0.5916, 0.6057, 0.8519], ["O", 0.3716, 0.1959, 0.8436], ["Sc", 0.6666, 0.7977, 0.8734], ["Hf", 0.8492, 0.8597, 0.934], ["O", 0.0163, 0.5131, 0.9575], ["Sc", 0.2008, 0.4103, 0.8729], ["Hf", 0.2065, 0.2026, 0.928], ["Sc", 0.3902, 0.0554, 0.8136], ["O", 0.5755, 0.5479, 0.7821], ["O", 0.3409, 0.189, 0.7319], ["Hf", 0.4795, 0.3964, 0.8642], ["O", 0.8243, 0.9592, 0.8993], ["O", 0.5711, 0.1048, 0.8385], ["Hf", 0.8481, 0.3404, 0.9324], ["O", 0.203, 0.0177, 0.7913], ["O", 0.8457, 0.1692, 0.6703], ["Sc", 0.976, 0.5206, 0.8672], ["O", 0.8278, 0.1392, 0.7243], ["O", 0.9641, 0.96, 0.6752], ["O", 0.0139, 0.0179, 0.9562], ["O", 0.1105, 0.699, 0.7902], ["Sc", 0.6659, 0.4985, 0.931], ["O", 0.0748, 0.9765, 0.8432], ["O", 0.2675, 0.8756, 0.8429], ["Sc", 0.1823, 0.5022, 0.9379], ["Hf", 0.4818, 0.3578, 0.7632], ["Sc", 0.249, 0.4572, 0.7567], ["Hf", 0.3095, 0.3053, 0.6975], ["Sc", 0.2723, 0.7194, 0.8151], ["O", 0.4297, 0.9097, 0.7921], ["Hf", 0.8894, 0.1424, 0.878], ["O", 0.171, 0.8325, 0.9602], ["O", 0.9633, 0.6437, 0.7256], ["O", 0.9179, 0.9223, 0.7345], ["Sc", 0.6177, 0.9602, 0.8161], ["O", 0.1732, 0.8252, 0.6771], ["O", 0.4276, 0.9879, 0.896], ["Hf", 0.5294, 0.6542, 0.7019], ["O", 0.28, 0.2921, 0.7798], ["O", 0.6583, 0.8183, 0.6735], ["O", 0.8439, 0.6801, 0.9579], ["O", 0.5447, 0.3222, 0.9038], ["Hf", 0.3539, 0.0212, 0.7073], ["O", 0.8378, 0.3603, 0.7182], ["O", 0.2268, 0.0504, 0.9056], ["Hf", 0.9958, 0.3126, 0.703], ["O", 0.6835, 0.3455, 0.672], ["O", 0.3241, 0.1495, 0.9582], ["Sc", 0.6783, 0.1729, 0.6909]]}, "structure_after_r2scan": {"lattice_angstrom": [[9.567, 5.524, 0.0], [-9.567, 5.524, 0.0], [0.0, 0.0, 44.4]], "sites_fractional": [["Ga", 0.0014, 0.4979, 0.6331], ["Ga", 0.1634, 0.8297, 0.6339], ["Ga", 0.9927, 0.9939, 0.6341], ["Ga", 0.1619, 0.3313, 0.6312], ["Ga", 0.3341, 0.6652, 0.6308], ["Ga", 0.3288, 0.1607, 0.6318], ["Ga", 0.4938, 0.4938, 0.6316], ["Ga", 0.6631, 0.8293, 0.6321], ["Ga", 0.4939, 0.9974, 0.6315], ["Ga", 0.6659, 0.3346, 0.6305], ["Ga", 0.8333, 0.6637, 0.6315], ["Ga", 0.8332, 0.1652, 0.6289], ["N", 0.1662, 0.6663, 0.6181], ["N", 0.3268, 0.995, 0.6175], ["N", 0.1609, 0.1617, 0.6185], ["N", 0.3298, 0.4967, 0.6168], ["N", 0.4993, 0.8338, 0.6173], ["N", 0.4955, 0.3287, 0.6175], ["N", 0.6634, 0.6611, 0.6182], ["N", 0.8299, 0.9952, 0.6174], ["N", 0.6633, 0.1648, 0.6173], ["N", 0.8356, 0.4984, 0.6172], ["N", 0.9997, 0.8323, 0.6182], ["N", 0.9989, 0.3331, 0.6164], ["Ga", 0.1663, 0.667, 0.574], ["Ga", 0.332, 0.9989, 0.5736], ["Ga", 0.1654, 0.1655, 0.5741], ["Ga", 0.3328, 0.4995, 0.5732], ["Ga", 0.5003, 0.8338, 0.5735], ["Ga", 0.4992, 0.3327, 0.5734], ["Ga", 0.6664, 0.6659, 0.5738], ["Ga", 0.8333, 0.9988, 0.5735], ["Ga", 0.6659, 0.1663, 0.5733], ["Ga", 0.8345, 0.5001, 0.5735], ["Ga", 0.0008, 0.8338, 0.5741], ["Ga", 0.0005, 0.3343, 0.573], ["N", 0.0, 0.5, 0.559], ["N", 0.1667, 0.8333, 0.559], ["N", 0.0, 0.0, 0.559], ["N", 0.1667, 0.3333, 0.559], ["N", 0.3333, 0.6667, 0.559], ["N", 0.3333, 0.1667, 0.559], ["N", 0.5, 0.5, 0.559], ["N", 0.6667, 0.8333, 0.559], ["N", 0.5, 0.0, 0.559], ["N", 0.6667, 0.3333, 0.559], ["N", 0.8333, 0.6667, 0.559], ["N", 0.8333, 0.1667, 0.559], ["Ga", 0.0, 0.5, 0.5149], ["Ga", 0.1667, 0.8333, 0.5149], ["Ga", 0.0, 0.0, 0.5149], ["Ga", 0.1667, 0.3333, 0.5149], ["Ga", 0.3333, 0.6667, 0.5149], ["Ga", 0.3333, 0.1667, 0.5149], ["Ga", 0.5, 0.5, 0.5149], ["Ga", 0.6667, 0.8333, 0.5149], ["Ga", 0.5, 0.0, 0.5149], ["Ga", 0.6667, 0.3333, 0.5149], ["Ga", 0.8333, 0.6667, 0.5149], ["Ga", 0.8333, 0.1667, 0.5149], ["N", 0.1667, 0.6667, 0.5005], ["N", 0.3333, 1.0, 0.5005], ["N", 0.1667, 0.1667, 0.5005], ["N", 0.3333, 0.5, 0.5005], ["N", 0.5, 0.8333, 0.5005], ["N", 0.5, 0.3333, 0.5005], ["N", 0.6667, 0.6667, 0.5005], ["N", 0.8333, 1.0, 0.5005], ["N", 0.6667, 0.1667, 0.5005], ["N", 0.8333, 0.5, 0.5005], ["N", 0.0, 0.8333, 0.5005], ["N", 1.0, 0.3333, 0.5005], ["Ga", 0.1667, 0.6667, 0.4564], ["Ga", 0.3333, 1.0, 0.4564], ["Ga", 0.1667, 0.1667, 0.4564], ["Ga", 0.3333, 0.5, 0.4564], ["Ga", 0.5, 0.8333, 0.4564], ["Ga", 0.5, 0.3333, 0.4564], ["Ga", 0.6667, 0.6667, 0.4564], ["Ga", 0.8333, 1.0, 0.4564], ["Ga", 0.6667, 0.1667, 0.4564], ["Ga", 0.8333, 0.5, 0.4564], ["Ga", 0.0, 0.8333, 0.4564], ["Ga", 1.0, 0.3333, 0.4564], ["N", 0.0, 0.5, 0.442], ["N", 0.1667, 0.8333, 0.442], ["N", 0.0, 0.0, 0.442], ["N", 0.1667, 0.3333, 0.442], ["N", 0.3333, 0.6667, 0.442], ["N", 0.3333, 0.1667, 0.442], ["N", 0.5, 0.5, 0.442], ["N", 0.6667, 0.8333, 0.442], ["N", 0.5, 0.0, 0.442], ["N", 0.6667, 0.3333, 0.442], ["N", 0.8333, 0.6667, 0.442], ["N", 0.8333, 0.1667, 0.442], ["Ga", 0.0, 0.5, 0.3979], ["Ga", 0.1667, 0.8333, 0.3979], ["Ga", 0.0, 0.0, 0.3979], ["Ga", 0.1667, 0.3333, 0.3979], ["Ga", 0.3333, 0.6667, 0.3979], ["Ga", 0.3333, 0.1667, 0.3979], ["Ga", 0.5, 0.5, 0.3979], ["Ga", 0.6667, 0.8333, 0.3979], ["Ga", 0.5, 0.0, 0.3979], ["Ga", 0.6667, 0.3333, 0.3979], ["Ga", 0.8333, 0.6667, 0.3979], ["Ga", 0.8333, 0.1667, 0.3979], ["N", 0.1667, 0.6667, 0.3835], ["N", 0.3333, 1.0, 0.3835], ["N", 0.1667, 0.1667, 0.3835], ["N", 0.3333, 0.5, 0.3835], ["N", 0.5, 0.8333, 0.3835], ["N", 0.5, 0.3333, 0.3835], ["N", 0.6667, 0.6667, 0.3835], ["N", 0.8333, 1.0, 0.3835], ["N", 0.6667, 0.1667, 0.3835], ["N", 0.8333, 0.5, 0.3835], ["N", 0.0, 0.8333, 0.3835], ["N", 1.0, 0.3333, 0.3835], ["H", 0.3333, 1.0, 0.3606], ["H", 0.1667, 0.1667, 0.3606], ["H", 0.3333, 0.5, 0.3606], ["H", 0.5, 0.8333, 0.3606], ["H", 0.6667, 0.6667, 0.3606], ["H", 0.6667, 0.1667, 0.3606], ["H", 0.8333, 0.5, 0.3606], ["H", 0.0, 0.8333, 0.3606], ["H", 1.0, 0.3333, 0.3606], ["Ga", 0.0032, 0.5033, 0.0009], ["Ga", 0.1678, 0.836, 0.0025], ["Ga", 0.0045, 0.0059, 0.9987], ["Ga", 0.1717, 0.3361, 0.0001], ["Ga", 0.3368, 0.6697, 0.0015], ["Ga", 0.3352, 0.1669, 0.9998], ["Ga", 0.5026, 0.5025, 0.9986], ["Ga", 0.6691, 0.8364, 0.001], ["Ga", 0.5018, 0.0031, 0.9999], ["Ga", 0.6705, 0.3356, 0.9989], ["Ga", 0.834, 0.6701, 0.0004], ["Ga", 0.8374, 0.1711, 0.9991], ["N", 0.1689, 0.6687, 0.0151], ["N", 0.3348, 0.0024, 0.0155], ["N", 0.1696, 0.1694, 0.0142], ["N", 0.3375, 0.5016, 0.0147], ["N", 0.5029, 0.8372, 0.0147], ["N", 0.503, 0.335, 0.0131], ["N", 0.6678, 0.668, 0.0148], ["N", 0.8371, 0.0046, 0.0138], ["N", 0.6697, 0.17, 0.014], ["N", 0.8364, 0.5036, 0.0142], ["N", 0.0001, 0.8375, 0.0145], ["N", 0.0055, 0.3377, 0.0143], ["Ga", 0.1669, 0.6666, 0.0589], ["Ga", 0.334, 0.0008, 0.0588], ["Ga", 0.1669, 0.1668, 0.0582], ["Ga", 0.3341, 0.4998, 0.0584], ["Ga", 0.5006, 0.8343, 0.0585], ["Ga", 0.5005, 0.3337, 0.0577], ["Ga", 0.6665, 0.6664, 0.0584], ["Ga", 0.8342, 0.001, 0.058], ["Ga", 0.6671, 0.1672, 0.0579], ["Ga", 0.8335, 0.5004, 0.0583], ["Ga", 0.9995, 0.8342, 0.0584], ["Ga", 0.0008, 0.3337, 0.0583], ["N", 0.0, 0.5, 0.0729], ["N", 0.1667, 0.8333, 0.0729], ["N", 0.0, 0.0, 0.0729], ["N", 0.1667, 0.3333, 0.0729], ["N", 0.3333, 0.6667, 0.0729], ["N", 0.3333, 0.1667, 0.0729], ["N", 0.5, 0.5, 0.0729], ["N", 0.6667, 0.8333, 0.0729], ["N", 0.5, 0.0, 0.0729], ["N", 0.6667, 0.3333, 0.0729], ["N", 0.8333, 0.6667, 0.0729], ["N", 0.8333, 0.1667, 0.0729], ["Ga", 0.0, 0.5, 0.117], ["Ga", 0.1667, 0.8333, 0.117], ["Ga", 0.0, 0.0, 0.117], ["Ga", 0.1667, 0.3333, 0.117], ["Ga", 0.3333, 0.6667, 0.117], ["Ga", 0.3333, 0.1667, 0.117], ["Ga", 0.5, 0.5, 0.117], ["Ga", 0.6667, 0.8333, 0.117], ["Ga", 0.5, 0.0, 0.117], ["Ga", 0.6667, 0.3333, 0.117], ["Ga", 0.8333, 0.6667, 0.117], ["Ga", 0.8333, 0.1667, 0.117], ["N", 0.1667, 0.6667, 0.1314], ["N", 0.3333, 1.0, 0.1314], ["N", 0.1667, 0.1667, 0.1314], ["N", 0.3333, 0.5, 0.1314], ["N", 0.5, 0.8333, 0.1314], ["N", 0.5, 0.3333, 0.1314], ["N", 0.6667, 0.6667, 0.1314], ["N", 0.8333, 1.0, 0.1314], ["N", 0.6667, 0.1667, 0.1314], ["N", 0.8333, 0.5, 0.1314], ["N", 0.0, 0.8333, 0.1314], ["N", 1.0, 0.3333, 0.1314], ["Ga", 0.1667, 0.6667, 0.1755], ["Ga", 0.3333, 1.0, 0.1755], ["Ga", 0.1667, 0.1667, 0.1755], ["Ga", 0.3333, 0.5, 0.1755], ["Ga", 0.5, 0.8333, 0.1755], ["Ga", 0.5, 0.3333, 0.1755], ["Ga", 0.6667, 0.6667, 0.1755], ["Ga", 0.8333, 1.0, 0.1755], ["Ga", 0.6667, 0.1667, 0.1755], ["Ga", 0.8333, 0.5, 0.1755], ["Ga", 0.0, 0.8333, 0.1755], ["Ga", 1.0, 0.3333, 0.1755], ["N", 0.0, 0.5, 0.1899], ["N", 0.1667, 0.8333, 0.1899], ["N", 0.0, 0.0, 0.1899], ["N", 0.1667, 0.3333, 0.1899], ["N", 0.3333, 0.6667, 0.1899], ["N", 0.3333, 0.1667, 0.1899], ["N", 0.5, 0.5, 0.1899], ["N", 0.6667, 0.8333, 0.1899], ["N", 0.5, 0.0, 0.1899], ["N", 0.6667, 0.3333, 0.1899], ["N", 0.8333, 0.6667, 0.1899], ["N", 0.8333, 0.1667, 0.1899], ["Ga", 0.0, 0.5, 0.234], ["Ga", 0.1667, 0.8333, 0.234], ["Ga", 0.0, 0.0, 0.234], ["Ga", 0.1667, 0.3333, 0.234], ["Ga", 0.3333, 0.6667, 0.234], ["Ga", 0.3333, 0.1667, 0.234], ["Ga", 0.5, 0.5, 0.234], ["Ga", 0.6667, 0.8333, 0.234], ["Ga", 0.5, 0.0, 0.234], ["Ga", 0.6667, 0.3333, 0.234], ["Ga", 0.8333, 0.6667, 0.234], ["Ga", 0.8333, 0.1667, 0.234], ["N", 0.1667, 0.6667, 0.2484], ["N", 0.3333, 1.0, 0.2484], ["N", 0.1667, 0.1667, 0.2484], ["N", 0.3333, 0.5, 0.2484], ["N", 0.5, 0.8333, 0.2484], ["N", 0.5, 0.3333, 0.2484], ["N", 0.6667, 0.6667, 0.2484], ["N", 0.8333, 1.0, 0.2484], ["N", 0.6667, 0.1667, 0.2484], ["N", 0.8333, 0.5, 0.2484], ["N", 0.0, 0.8333, 0.2484], ["N", 1.0, 0.3333, 0.2484], ["H", 0.3333, 1.0, 0.2714], ["H", 0.1667, 0.1667, 0.2714], ["H", 0.3333, 0.5, 0.2714], ["H", 0.5, 0.8333, 0.2714], ["H", 0.6667, 0.6667, 0.2714], ["H", 0.6667, 0.1667, 0.2714], ["H", 0.8333, 0.5, 0.2714], ["H", 0.0, 0.8333, 0.2714], ["H", 1.0, 0.3333, 0.2714], ["O", 0.6367, 0.3705, 0.8521], ["Hf", 0.9788, 0.8215, 0.7036], ["O", 0.5369, 0.1035, 0.7271], ["Hf", 0.5639, 0.1808, 0.8803], ["O", 0.8754, 0.3387, 0.8403], ["O", 0.7347, 0.1473, 0.7916], ["O", 0.6066, 0.8092, 0.7899], ["O", 0.7582, 0.0007, 0.8463], ["O", 0.5226, 0.2291, 0.787], ["O", 0.3201, 0.3577, 0.8967], ["O", 0.349, 0.6674, 0.6722], ["O", 0.3212, 0.4187, 0.8376], ["O", 0.8645, 0.7683, 0.7894], ["O", 0.9657, 0.8135, 0.9076], ["Sc", 0.4804, 0.6168, 0.8142], ["O", 0.8519, 0.2074, 0.959], ["O", 0.6182, 0.3772, 0.7347], ["Sc", 0.7938, 0.9636, 0.7047], ["O", 0.4017, 0.4498, 0.7294], ["Hf", 0.0278, 0.8199, 0.8115], ["O", 0.6727, 0.8275, 0.9595], ["O", 0.0428, 0.2371, 0.8447], ["O", 0.6669, 0.6763, 0.9104], ["O", 0.0178, 0.4076, 0.9006], ["O", 0.7406, 0.199, 0.897], ["Sc", 0.7174, 0.7472, 0.7619], ["Hf", 0.9361, 0.2378, 0.8058], ["O", 0.0076, 0.1156, 0.7896], ["O", 0.0547, 0.4009, 0.782], ["Sc", 0.9853, 0.5361, 0.7624], ["O", 0.6164, 0.8285, 0.7308], ["O", 0.3283, 0.6232, 0.7861], ["Hf", 0.1208, 0.0909, 0.7549], ["O", 0.5179, 0.5149, 0.9571], ["O", 0.5283, 0.8157, 0.9003], ["O", 0.8066, 0.4171, 0.7812], ["Sc", 0.6963, 0.3061, 0.8175], ["O", 0.3053, 0.5863, 0.9027], ["O", 0.3548, 0.6389, 0.7274], ["Hf", 0.3196, 0.9803, 0.9366], ["O", 0.0522, 0.1926, 0.9019], ["O", 0.1189, 0.2488, 0.7272], ["O", 0.3117, 0.8382, 0.7263], ["O", 0.1804, 0.7677, 0.9046], ["O", 0.3178, 0.1536, 0.674], ["O", 0.486, 0.023, 0.6725], ["Sc", 0.1815, 0.1831, 0.8227], ["Hf", 0.3474, 0.7716, 0.8808], ["Hf", 0.1163, 0.889, 0.876], ["O", 0.4778, 0.0041, 0.9596], ["O", 0.8533, 0.6573, 0.6723], ["Hf", 0.2062, 0.6637, 0.7], ["O", 0.6923, 0.6433, 0.7189], ["O", 0.982, 0.7005, 0.8503], ["O", 0.1016, 0.493, 0.7289], ["O", 0.3358, 0.6543, 0.9603], ["O", 0.8532, 0.5161, 0.9084], ["O", 0.1752, 0.5915, 0.8537], ["Hf", 0.7625, 0.5001, 0.7049], ["O", 0.1476, 0.9518, 0.7266], ["Sc", 0.69, 0.2415, 0.7541], ["O", 0.0342, 0.4957, 0.6742], ["Sc", 0.0027, 0.6846, 0.9337], ["Sc", 0.5045, 0.6803, 0.9348], ["O", 0.1855, 0.3414, 0.9578], ["Sc", 0.4471, 0.8063, 0.7559], ["O", 0.1497, 0.3199, 0.6731], ["O", 0.4569, 0.775, 0.8419], ["O", 0.6997, 0.364, 0.9573], ["O", 0.4623, 0.4747, 0.6732], ["O", 0.5796, 0.6054, 0.8518], ["O", 0.3593, 0.1973, 0.843], ["Sc", 0.6585, 0.7974, 0.8732], ["Hf", 0.8425, 0.8596, 0.9338], ["O", 0.0117, 0.5128, 0.9575], ["Sc", 0.1918, 0.4149, 0.8722], ["Hf", 0.2009, 0.203, 0.9274], ["Sc", 0.3778, 0.0547, 0.8133], ["O", 0.5597, 0.5462, 0.782], ["O", 0.3297, 0.1877, 0.732], ["Hf", 0.4682, 0.3953, 0.8636], ["O", 0.8159, 0.9573, 0.8991], ["O", 0.5595, 0.1054, 0.8384], ["Hf", 0.8425, 0.3399, 0.9325], ["O", 0.1886, 0.015, 0.7914], ["O", 0.8375, 0.1699, 0.6704], ["Sc", 0.9622, 0.5176, 0.8671], ["O", 0.8165, 0.1363, 0.7242], ["O", 0.9574, 0.9594, 0.6753], ["O", 0.0056, 0.0147, 0.9565], ["O", 0.0946, 0.6972, 0.7909], ["Sc", 0.6597, 0.4982, 0.9304], ["O", 0.0636, 0.9774, 0.8435], ["O", 0.2588, 0.8772, 0.8434], ["Sc", 0.1761, 0.5003, 0.9376], ["Hf", 0.4703, 0.3565, 0.7629], ["Sc", 0.2375, 0.4561, 0.7567], ["Hf", 0.299, 0.303, 0.6973], ["Sc", 0.2582, 0.719, 0.8153], ["O", 0.4162, 0.9083, 0.7923], ["Hf", 0.8806, 0.1412, 0.8781], ["O", 0.1618, 0.8314, 0.9609], ["O", 0.9514, 0.6423, 0.726], ["O", 0.9067, 0.9177, 0.7346], ["Sc", 0.6053, 0.9593, 0.8161], ["O", 0.1649, 0.8233, 0.6771], ["O", 0.4246, 0.9908, 0.8959], ["Hf", 0.5174, 0.6518, 0.7019], ["O", 0.268, 0.2898, 0.7796], ["O", 0.6497, 0.8151, 0.6734], ["O", 0.8385, 0.6801, 0.958], ["O", 0.5351, 0.3229, 0.9033], ["Hf", 0.3446, 0.0198, 0.7074], ["O", 0.8273, 0.3584, 0.7185], ["O", 0.2204, 0.0515, 0.9052], ["Hf", 0.9861, 0.3113, 0.7031], ["O", 0.6752, 0.3439, 0.6721], ["O", 0.3153, 0.1457, 0.9582], ["Sc", 0.6689, 0.1708, 0.6908]]}, "definitions": "The barrier for holes is the channel's valence edge less the insulator's, and that for electrons is the insulator's conduction edge less the channel's. By our own rule, the glass's valence edge passes over one filled level for every 20 anions, which in oxides usually puts it 0.2 to 0.7 eV under the highest, and with nitrogen can put it further. Its conduction edge passes over up to as many empty levels that are spread over fewer than ten atoms.", "run_times": ["r²SCAN and HSE06 on the channel's crystal (4 atoms): 11 s on 16 vCPUs (Intel Xeon).", "melt, quench and vibrations of the glass with PET-MAD, 6 runs (99 atoms): 1,914 to 2,050 s each on 4 vCPUs (AMD EPYC).", "r²SCAN relaxation of the glass in the DFT code, 6 runs (99 atoms): 105 to 473 s each on 16 vCPUs (AMD EPYC, Intel Xeon).", "levels of the glass in the DFT code, once with HSE06 and twice with dielectric-dependent PBE0, 6 runs (99 atoms): 345 to 867 s each on 16 vCPUs (AMD EPYC, Intel Xeon).", "melt and quench of the insulator on the channel with PET-MAD, 10 runs (287 atoms): 755 to 1,766 s each on 16 vCPUs (AMD EPYC, Intel Xeon).", "r²SCAN relaxation of the stack in the DFT code, 10 runs (377 atoms): 460 to 949 s each on 16 vCPUs (AMD EPYC, Intel Xeon)."]}